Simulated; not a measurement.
{"formula": "Hf3Ti3In2", "space_group": "Immm", "property": "orbital make-up of the electronic states", "method": {"name": "r²SCAN, with Löwdin's projections of the states", "program": "our DFT code", "known_error": "In our tests on 61 crystals, our DFT code and VASP agreed within 0.05 eV on a centre and 1 point on a share nine times in ten, but another choice of orbitals often changes a share by 10 to 60% of itself, and typically moves a centre by 0.1 eV, or by 0.3 for an early metal's d and 0.7 for a metal's p."}, "notes": ["Our DFT code projects the states on free atoms' orbitals, made orthogonal by Löwdin's method, and our own script averages over energy, so counts and shares are approximate.", "A shell's centre is the mean energy of the middle 80% of its filled states, over all its element's atoms, and its marks are the means around their 10% and 90% points. Its count includes its share of the bonds, so a formally empty shell has one too.", "Energies are from the Fermi level, and states are counted down to −17 eV. A shell may have gaps between its marks, so its centre is a mean and needn't be a level. Weight in a distant band can pull a mark far out, and the centre too.", "Densities of states are of both spins, and are converged to about 5%, except beside narrow peaks and in dips. Those at the Fermi level are averaged over about 0.1 eV, so beside a steep edge they take in its tail.", "The rest of the states lies in shells that aren't named, such as most elements' outer s, or in no orbital, as between the atoms. Most metals' empty p shells aren't projected on, so their neighbours' counts and shares take in part of that weight.", "These states are calculated without spin–orbit coupling, which would split Hf 5d and In 5p."], "caution": "The crystal's structure or ground state is in some doubt; see the notes after the results.", "values": {"filled_shells": {"Hf 5d": {"electrons_per_atom": 3.1, "centre_eV": -1.63, "lower_mark_eV": -3.5, "upper_mark_eV": -0.4}, "Ti 3d": {"electrons_per_atom": 2.8, "centre_eV": -1.26, "lower_mark_eV": -2.8, "upper_mark_eV": -0.3}, "In 5s": {"electrons_per_atom": 1.1, "centre_eV": -6.2, "lower_mark_eV": -9.0, "upper_mark_eV": -2.6}, "In 5p": {"electrons_per_atom": 2.4, "centre_eV": -3.09, "lower_mark_eV": -7.1, "upper_mark_eV": -0.7}}, "states_at_the_fermi_level_per_eV_per_atom": 0.78, "mean_states_per_eV_per_atom_in_ranges_from_the_fermi_level": {"−1.5 to 0 eV": 1.0, "−0.3 to 0 eV": 0.84, "0 to 0.3 eV": 0.66, "0 to 1.5 eV": 1.03}, "shares_at_the_fermi_level_percent": {"Ti 3d": 47, "Hf 5d": 35, "In 5p": 8, "In 5s": 1, "the rest": 9}, "states_at_the_fermi_level_per_eV_per_atom_of_its_element": {"Hf 5d": 0.72, "Ti 3d": 0.97, "In 5s": 0.029, "In 5p": 0.24}}, "structure": {"cell": {"a": 4.158, "b": 4.339, "c": 18.001}, "sites": [["Hf", "2a", 0, 0, 0], ["Hf", "4j", 0.5, 0, 0.3783], ["Ti", "2c", 0.5, 0.5, 0], ["Ti", "4j", 0.5, 0, 0.1217], ["In", "4i", 0, 0, 0.2496]], "relaxed_in": "r²SCAN", "starting_structure": "a calculated one from the Alexandria database"}, "ground_state": {"method": "r²SCAN", "program": "our DFT code", "energy_above_hull_meV_per_atom": 62, "magnetic_order": "antiferromagnetic"}, "notes_on_the_results": {"notes": ["Within 1.5 eV of the Fermi level the density of states, per eV and atom and averaged over about 0.1 eV, is highest (1.33) at +0.55 eV. Within 1.5 eV of the Fermi level it is lowest (0.63) at +0.20 eV.", "The remaining notes are on the crystal's structure and ground state.", "Only some starts reach its moments, and DFT often gives such a metal moments that the real one lacks, so this one's may not be real."]}, "run_times": {"this_property": ["Our DFT code, r²SCAN single point with density of states (16 atoms, 405 k-points, 2,048-point k-mesh for the density of states, spin-polarised): 7.7 min on 16 vCPUs (Intel Xeon)."]}}